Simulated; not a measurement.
{"formula": "CaCN2", "space_group": "R-3m", "property": "point defect", "of": {"defect": "interstitial H"}, "method": {"name": "r²SCAN supercell at one k-point, searched from several starting structures in PBEsol, corrected for its size, and set against HSE06's band edges", "program": "VASP 6.6.1, with our DFT code for the band edges and the permittivity, and pydefect 0.10.1 for the correction", "known_error": "Hydrogen's levels were 0.07 eV from measured ones on average in eight semiconductors, though in wide gaps it came out deep where a shallow state is also seen; formation energies were 0.5 eV off for Schottky and Frenkel pairs, nearly all in halides, and a like calculation of neutral oxygen vacancies was 0.8 eV off."}, "notes": ["Charges from +1 to −1 were calculated, in a supercell of 64 atoms whose images lie 9.8 Å apart. There, at one mean-value k-point, away from Γ, VASP relaxed nine defect structures with PBEsol, and then, with r²SCAN, the best at each charge that the defect held. A relaxation stops, often at its first step in the second functional, once it is predicted to gain under 4 meV more in the first or 8 meV in the second, and that gain is counted. One that runs out of steps may have up to 50 meV left. The size correction (after Kumagai and Oba) uses a static permittivity of 6.1 to 10.3 by axis.", "Only its likeliest places were calculated, so a lower one may have been missed. Only the nearest neighbours are listed, so longer bonds may be left out. HSE06 often makes so wide a gap too narrow, by a few tenths of an eV or, in the widest, by over 2 eV, so levels may lie further from one edge or both than is given, and one just inside the true gap may be missed. The edges' error also passes into the formation energies of charged states, and of those with a shallow or localised carrier.", "The remaining notes are on the crystal's structure and ground state.", "The gap in r²SCAN is typically 20 to 30% too narrow, by our tests."], "values": {"host_band_gap_eV": 4.82, "stable_charges": [1, -1], "transition_levels": [{"charges": "+1/-1", "above_valence_band_eV": 2.64, "below_conduction_band_eV": 2.18}], "formation_energy_with_fermi_level_at_valence_band_top_eV": {"+1": -0.18, "0": 2.99, "-1": 5.1}, "formation_energy_with_fermi_level_in_mid_gap_eV": 2.23, "growth_for_these_energies": {"favours_the_defect": "most", "chemical_potentials_from_elements_at_0_K_eV": {"H": -0.71}, "in_equilibrium_with": ["H₂ gas at 1000 K and 1 bar"]}}, "structure": {"cell": {"a": 3.683, "c": 14.795}, "sites": [["Ca", "3a", 0, 0, 0], ["C", "3b", 0, 0, 0.5], ["N", "6c", 0, 0, 0.417]], "relaxed_in": "r²SCAN", "starting_structure": "a measured one from the Crystallography Open Database"}, "ground_state": {"method": "r²SCAN", "program": "our DFT code", "energy_above_hull_meV_per_atom": 0, "magnetic_order": "none"}, "notes_on_the_results": {"notes": ["Aligned by the mean electrostatic potential, HSE06's valence-band top lies 0.49 eV below r²SCAN's, and its conduction-band bottom 0.34 eV above r²SCAN's, whose gap is 3.99 eV with the supercell's settings. Unless it is said below, a deep level stays put while those edges move, so its depth changes by that edge's shift.", "The level (+1/−1) takes more than one electron at once (negative U), and there the charge 0 lies 0.53 eV higher.", "At a charge of +1, it has 1 N at 1.04 Å. At a charge of −1, it has 1 C at 1.15 Å.", "H₂ is taken as no richer than at 1000 K and 1 bar, and all else is at 0 K. With the Fermi level less than 0.18 eV above the valence-band top its energy is below zero, so it would form until it had pushed the Fermi level back."]}, "run_times": {"this_property": ["Our DFT code, r²SCAN single point (4 atoms, 196 k-points): 3 s on 4 vCPUs (AMD EPYC).", "Our DFT code, HSE06 single point with band energies (4 atoms, 108 k-points, bands at 3 k-points): 8 s on 16 vCPUs (AMD EPYC).", "Our DFT code, r²SCAN single point with band energies (4 atoms, 320 k-points, bands at 4 k-points): 5 s on 4 vCPUs (AMD EPYC).", "Our DFT code, r²SCAN DFPT Γ-point phonons, permittivity and Born charges with their ground state (4 atoms, 196 k-points, further k-points of its own for the field's response): 13 s on 4 vCPUs (AMD EPYC).", "pydefect, finite-size charge corrections, 9 runs: 2 to 4 s each on 4 vCPUs (AMD EPYC), summing to 22 s.", "Its runs, timed or not, include those on the perfect crystal, and any on an element, but not those behind its hull of competing phases."]}}